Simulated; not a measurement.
{"formula": "Hf2CuSb3", "space_group": "P-4m2", "property": "plasma frequency and Fermi velocity", "method": {"name": "r²SCAN", "program": "The DFT code and BoltzTraP2 26.3.1", "known_error": "In our tests on 28 metals, its plasma frequencies missed the measured ones by 13% in the median and were mostly too high, most of all in the magnets Fe and FeSn, at 1.7 and 2.6 times the measured."}, "notes": ["BoltzTraP2 interpolated the bands from 164 irreducible k-points. The sums over the Fermi surface are at 300 K, without spin–orbit coupling. The plasma frequency is Drude's, unscreened. All electrons are taken to have one mean free path λ, which isn't calculated. Correlations that make electrons heavier are left out."], "structure": {"cell": {"a": 3.903, "c": 8.549}, "sites": [["Hf", "2g", 0, 0.5, 0.2631], ["Cu", "1a", 0, 0, 0], ["Sb", "1b", 0.5, 0.5, 0], ["Sb", "2g", 0, 0.5, 0.6237]], "relaxed_in": "r²SCAN", "starting_structure": "a measured one from the Crystallography Open Database"}, "values": {"plasma_frequency_eV": 3.86, "rms_fermi_velocity_1e5_m_per_s": 4.99, "resistivity_times_mean_free_path_1e-16_ohm_m2": 18.8, "lowest_plasma_frequency_eV": 2.19, "highest_plasma_frequency_eV": 4.47, "resistivity_times_mean_free_path_along_best_axis_1e-16_ohm_m2": 15.0, "resistivity_times_mean_free_path_along_worst_axis_1e-16_ohm_m2": 38.1}, "ground_state": {"method": "r²SCAN", "program": "dft", "energy_above_hull_meV_per_atom": 53, "magnetic_order": "none"}, "notes_on_the_results": {"notes": ["The plasma frequency is 4.47 eV in the ab plane and 2.19 along c, with a root mean square of 3.86.", "The resistivity times λ is 15.0 × 10⁻¹⁶ Ω m² in the ab plane and 38.1 along c, with a harmonic mean of 18.8."]}, "run_times": {"this_property": ["r²SCAN single point with band energies, 2 runs (6 atoms, 384 k-points): 30 s (bands at 72 k-points) and 45 s (bands at 164 k-points) on 4 vCPUs (AMD EPYC).", "r²SCAN single point with band energies (6 atoms, 384 k-points, bands at 320 k-points): 18 s on 16 vCPUs (AMD EPYC).", "BoltzTraP2, band interpolation and Boltzmann transport, 2 runs (6 atoms, 4 bands): 6 s (72 irreducible k-points) and 6 s (164 irreducible k-points) on 4 vCPUs (AMD EPYC).", "Together these used 11 vCPU-minutes."]}}